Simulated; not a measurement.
{"formula": "BeGeP2", "space_group": "I-42d", "property": "surface energy and band edges", "of": {"face": "(0 0 1)", "termination": "half a plane of P, with BeGe at 1.30 Å beneath it as cut"}, "method": {"name": "r²SCAN on a slab, with HSE06 for the band edges that are marked so", "program": "dft", "known_error": "In our tests on ten faces, ionisation energies were on average 0.4 eV off in HSE06 and 0.8 in r²SCAN, and up to 1.1 and 1.7 too low (MgO), and seven faces' affinities 0.3 and 0.4 eV off on average, and up to 0.9 and 1.2; the surface energy is untested."}, "notes": ["The band edges are the crystal's own, and leave out the face's states in the gap.", "The cut leaves half of one plane on each side, and a face that ends in a whole plane can have very different values.", "The cut breaks 7.4 Be–P (2.17 Å) and 7.4 Ge–P (2.33 Å) bonds per nm², for the two new faces together.", "The slab is bare and stoichiometric. A learned potential (PET-OMat) chose its cut and starting positions, from which r²SCAN relaxed it, with its middle held. A reconstruction may have been missed.", "The remaining notes are on the crystal's structure and ground state.", "The gap in r²SCAN is typically 20 to 30% too narrow, by our tests."], "structure": {"cell": {"a": 5.185, "c": 10.399}, "sites": [["Be", "4a", 0, 0, 0], ["Ge", "4b", 0, 0, 0.5], ["P", "8d", 0.2245, 0.25, 0.125]], "relaxed_in": "r²SCAN", "starting_structure": "a calculated one from the Materials Project", "slab": {"atoms": 64, "thickness_A": 20.8, "surface_cell": {"a": 5.18, "b": 10.37, "gamma": 90.0}}}, "values": {"surface_energy_J_per_m2": 1.25, "ionisation_energy_eV": 5.71, "electron_affinity_eV": 4.58, "ionisation_energy_hse06_eV": 5.98, "electron_affinity_hse06_eV": 4.37, "gap_at_face_eV": 0.7, "empty_surface_states_below_conduction_bottom_eV": 0.44, "tensile_surface_stress_averaged_over_directions_N_per_m": 1.0, "outer_atoms_move_out_from_slab_middle_A": {"P": 0.0}}, "ground_state": {"method": "r²SCAN", "program": "dft", "energy_above_hull_meV_per_atom": 0, "magnetic_order": "none"}, "notes_on_the_results": {"notes": ["Relaxing forms new P–P bonds of 2.26 Å."]}, "run_times": {"this_property": ["The learned potential PET-OMat, first guess at the structure, which DFT may not use (8 atoms): 8 s on 4 vCPUs (AMD EPYC).", "The learned potential PET-OMat, screening and relaxations of candidate slabs, 3 runs (at most 128 atoms): from 69 s (1 face) to 3.4 min (13 faces) on 16 vCPUs, summing to 5.8 min.", "r²SCAN relaxation in a fixed cell, 11 runs (cell with vacuum): from 15 s (24 atoms, 9 k-points, 5 steps) to 1.9 min (40 atoms, 42 k-points, 7 steps) on 16 vCPUs (AMD EPYC), summing to 8.1 min.", "r²SCAN single point, 12 runs: from 8 s (8 atoms, 112 k-points) to 88 s (8 atoms, 1,386 k-points) on 4 vCPUs (AMD EPYC), summing to 5.2 min.", "r²SCAN single point, 24 runs: from 8 s (24 atoms, 16 k-points, cell with vacuum) to 3.5 min (80 atoms, 54 k-points, cell with vacuum) on 16 vCPUs (AMD EPYC), summing to 23 min.", "r²SCAN single point with band energies, 4 runs (cell with vacuum): from 52 s (40 atoms, 25 k-points, bands at 20 k-points) to 1.9 min (80 atoms, 15 k-points, bands at 17 k-points) on 16 vCPUs (AMD EPYC), summing to 5.8 min.", "r²SCAN single point with band energies, 2 runs (8 atoms, bands at 1 k-point): 6 s (75 k-points) and 7 s (147 k-points) on 4 vCPUs (AMD EPYC).", "HSE06 single point with band energies (8 atoms, 147 k-points, bands at 1 k-point): 17 s on 16 vCPUs (AMD EPYC).", "HSE06 single point, 5 runs (cell with vacuum): from 2.4 min (24 atoms, 9 k-points) to 40 min (48 atoms, 8 k-points) on 16 vCPUs (AMD EPYC), summing to 79 min.", "Together these used 33 vCPU-hours.", "These runs were for 7 cuts of its faces together."]}}